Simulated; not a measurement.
{"formula": "ThFe5", "space_group": "P6/mmm", "property": "orbital make-up of the electronic states", "method": {"name": "r²SCAN, with Löwdin's projections of the states", "program": "our DFT code", "known_error": "In our tests on 61 crystals, our DFT code and VASP agreed within 0.05 eV on a centre and 1 point on a share nine times in ten, but another choice of orbitals often changes a share by 10 to 60% of itself, and typically moves a centre by 0.1 eV, or by 0.3 for an early metal's d and 0.7 for a metal's p."}, "notes": ["Our DFT code projects the states on free atoms' orbitals, made orthogonal by Löwdin's method, and our own script averages over energy, so counts and shares are approximate.", "A shell's centre is the mean energy of the middle 80% of its filled states, over all its element's atoms, and its marks are the means around their 10% and 90% points. Its count includes its share of the bonds, so a formally empty shell has one too.", "Energies are from the Fermi level, and states are counted down to −12 eV, or −17 for Th 6d. A shell may have gaps between its marks, so its centre is a mean and needn't be a level. Weight in a distant band can pull a mark far out, and the centre too.", "Densities of states are of both spins, and are converged to about 5%, except beside narrow peaks and in dips. Those at the Fermi level are averaged over about 0.1 eV, so beside a steep edge they take in its tail.", "The rest of the states lies in shells that aren't named, such as most elements' outer s, or in no orbital, as between the atoms. Most metals' empty p shells aren't projected on, so their neighbours' counts and shares take in part of that weight.", "The d shell of Th is wide enough to take in part of the neighbours' states, so its weight in the filled states and at the Fermi level can be too high.", "The f shell of Th is empty in the free atom, so its count is mixed in from other states, and its weight in the filled states and at the Fermi level depends much on the projection.", "These states are calculated without spin–orbit coupling, which would split Th 5f and Th 6d.", "The remaining notes are on the crystal's structure and ground state.", "r²SCAN puts the magnetic metals Cr, Fe and Co too low in energy beside many of their compounds, so one that has been made can seem unstable, most of all where that element is among its competing phases.", "r²SCAN can give a metal moments that are too large, or that the real one lacks, and can choose the wrong order."], "values": {"filled_shells": {"Th 6d": {"electrons_per_atom": 3.2, "centre_eV": -2.67, "lower_mark_eV": -4.9, "upper_mark_eV": -0.6}, "Th 5f": {"electrons_per_atom": 0.6, "centre_eV": -1.62, "lower_mark_eV": -3.7, "upper_mark_eV": -0.3}, "Fe 3d": {"electrons_per_atom": 6.7, "centre_eV": -2.43, "lower_mark_eV": -4.2, "upper_mark_eV": -0.7}}, "states_at_the_fermi_level_per_eV_per_atom": 0.7, "mean_states_per_eV_per_atom_in_ranges_from_the_fermi_level": {"−1.5 to 0 eV": 1.29, "−0.3 to 0 eV": 0.93, "0 to 0.3 eV": 0.64, "0 to 1.5 eV": 0.87}, "shares_at_the_fermi_level_percent": {"Fe 3d": 64, "Th 6d": 10, "Th 5f": 4, "the rest": 22}, "states_at_the_fermi_level_per_eV_per_atom_of_its_element": {"Th 6d": 0.42, "Th 5f": 0.18, "Fe 3d": 0.54}}, "structure": {"cell": {"a": 5.097, "c": 4.07}, "sites": [["Th", "1a", 0, 0, 0], ["Fe", "2c", "1/3", "2/3", 0], ["Fe", "3g", 0.5, 0, 0.5]], "relaxed_in": "r²SCAN", "starting_structure": "a measured one from the Crystallography Open Database"}, "ground_state": {"method": "r²SCAN", "program": "our DFT code", "energy_above_hull_meV_per_atom": 17, "magnetic_order": "ferromagnetic"}, "notes_on_the_results": {"notes": ["Within 1.5 eV of the Fermi level the density of states, per eV and atom and averaged over about 0.1 eV, is highest (1.78) at −1.30 eV. Within 1.5 eV of the Fermi level it is lowest (0.42) at +0.50 eV."]}, "run_times": {"this_property": ["Our DFT code, r²SCAN single point with density of states (6 atoms, 576 k-points, 3,600-point k-mesh for the density of states, spin-polarised): 21 s on 16 vCPUs (AMD EPYC)."]}}